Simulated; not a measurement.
{"formula": "Ca3V2O8", "space_group": "C2/m", "property": "refractive index and optical absorption", "method": {"name": "r²SCAN by independent particles, moved to HSE06's gap, without excitons, local fields, phonons or spin–orbit coupling", "program": "dft", "known_error": "In our tests on 54 crystals with direct gaps over 1.2 eV, it missed the refractive index measured below the gap by 3% on average, while Abbe numbers were about a quarter too high, and absorption near the edge was often only half the measured."}, "notes": ["The onsets share the error of HSE06's gap. In our tests on 35 oxides of early transition metals to which it gave over 4 eV, HSE06's gap was always wider than the measured one, mostly an edge of absorption, by 1.0 eV on average.", "Coordinates of k are in the reciprocal axes of the conventional cell.", "The remaining notes are on the crystal's structure and ground state.", "In our tests on thirteen oxides of pentavalent V, the gap in r²SCAN was from 13% narrower than the measured one to 30% wider, and more often wider."], "values": {"refractive_index_at_long_wavelengths": 1.98, "electronic_permittivity": 3.9, "refractive_index_at_589_nm": 2.02, "refractive_index_at_589_nm_by_polarisation": {"at 13° from a": 1.98, "along b": 2.03, "at 12° from c": 2.05}, "birefringence_at_long_wavelengths": 0.065, "birefringence_at_589_nm": 0.069, "abbe_number": 30, "onset_of_direct_absorption_at_1_per_μm_eV": 5.27, "onset_above_band_gap_eV": 0.18, "onset_of_direct_absorption_at_10_per_μm_eV": 5.45, "direct_absorption_at_589_nm_per_μm": 0, "efficiency_of_an_ideal_solar_cell_0.5_μm_thick_by_direct_absorption_percent": 0.0}, "measured": ["Measured on Ca3(VO4)2 (R3c): refractive index 1.89 (single crystal).", "Measured on Ca3(VO4)2 (II, trigonal, R3c): refractive index 1.894 (at 579.07 nm, in the basal plane, 295 K).", "Measured on Ca3(VO4)2 (R3c): refractive index 1.89 (single crystal, about 2% Nd).", "Measured on Ca3(VO4)2 (II, trigonal, R3c): refractive index 1.8437 (at 1529.53 nm, in the basal plane, 295 K)."], "structure": {"cell": {"a": 9.819, "b": 5.498, "c": 6.838, "beta": 114.37}, "sites": [["Ca", "2a", 0, 0, 0], ["Ca", "4i", 0.1763, 0, 0.5851], ["V", "4i", 0.3943, 0, 0.2079], ["O", "4i", 0.2577, 0, 0.3055], ["O", "4i", 0.3177, 0, 0.9387], ["O", "8j", -0.0013, 0.2407, 0.2947]], "relaxed_in": "r²SCAN", "starting_structure": "a calculated one from the Materials Project"}, "ground_state": {"method": "r²SCAN", "program": "dft", "energy_above_hull_meV_per_atom": 0, "magnetic_order": "none"}, "notes_on_the_results": {"notes": ["Every transition is moved up by 1.23 eV, which makes the least direct gap 5.25 eV, as in HSE06. The band gap in HSE06 is 5.09 eV, and without phonons nothing is absorbed between the two.", "The transition across r²SCAN's least direct gap, at a point near k = (0.75, 0, −0.53), is weak: its Kane energy 2|p|²/m is 0.18 eV, as a mean over polarisations. The first transition at that point whose mean Kane energy is 1 eV or more lies 0.59 eV higher.", "Some polarisation reaches 1 per μm at 5.25 eV, and at 5.44 eV all of them do, a spread of 0.18 eV.", "Up to 12 eV, the mean ε₂, smoothed, has peaks of 6.3 at 5.8 eV, 5.2 at 7.5 eV and 7.1 at 9.3 eV."]}, "run_times": {"this_property": ["HSE06 single point with band energies (13 atoms, 30 k-points, bands at 5 k-points): 49 s on 16 vCPUs (AMD EPYC).", "r²SCAN single point with independent-particle optics, 2 runs (13 atoms, 100 k-points): 30 s (1 k-point for the optics, 48 empty bands) and 7.1 min (63 empty bands) on 4 vCPUs (Intel Xeon).", "Together these used 44 vCPU-minutes."]}}